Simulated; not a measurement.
{"formula": "Y3Zr2Zn3", "space_group": "Immm", "property": "optical response and colour of a metal", "method": {"name": "r²SCAN", "program": "dft", "known_error": "In our tests on 21 metals, its reflectance near 633 nm missed the measured one by 4 percentage points in the median, but by 19 to 28 in copper, TiN and AuAl₂, and in an earlier test by 38 in VN."}, "notes": ["The spectrum is that of independent particles, without local fields or spin–orbit coupling. The free electrons' damping isn't calculated, but taken as 0.1 eV. The transitions between bands are smeared by 0.1 eV, and their lifetimes, which would smooth peaks and dips, are left out.", "A reflectance is a flat surface's at normal incidence, and the colour is that of its mirror reflection in daylight. They and ε are means over polarisations. The film is free-standing and has that mean ε, and the sunlight is AM1.5G. The sphere is far smaller than the wavelength, and a value for a range is a mean over photon energy.", "The lowest plasmon is taken as the first energy at which ε₁ rises through zero with an ε₂ under 2, or under 5 if that zero is sharp. The strongest peak of energy loss can lie far higher. Over 8 eV ε₁ often grazes zero, so the plasmon can be many eV wide, and another zero could have counted. Its energy hasn't been tested against measurement."], "structure": {"cell": {"a": 3.46, "b": 5.033, "c": 20.882}, "sites": [["Y", "2a", 0, 0, 0], ["Y", "4j", 0.5, 0, 0.3767], ["Zr", "4i", 0, 0, 0.2315], ["Zn", "2c", 0.5, 0.5, 0], ["Zn", "4j", 0.5, 0, 0.1197]], "relaxed_in": "r²SCAN", "starting_structure": "a calculated one from the Alexandria database"}, "values": {"unscreened_plasma_energy_of_free_electrons_eV": 2.93, "least_unscreened_plasma_energy_over_polarisations_eV": 2.0, "polarisation_of_plasmon_and_onset": "along a", "lowest_plasmon_eV": 13.77, "interband_onset_eV": null, "reflectance_percent": {"450 nm": 52, "550 nm": 52, "633 nm": 52, "650 nm": 51}, "permittivity_at_633_nm": {"ε1": 2.7, "ε2": 21}, "interband_ε2": {"0.5 eV": 67, "0.75 eV": 37, "1 eV": 29, "1.25 eV": 23, "1.5 eV": 21, "2 eV": 21, "3 eV": 15, "5 eV": 5.4}, "colour_CIELAB": {"L*": 77, "a*": 0, "b*": 0, "C*": 0}, "sunlight_absorbed_by_an_opaque_piece_percent": 44, "daylight_through_a_10_nm_film_percent": 24, "width_of_hyperbolic_range_eV": 0.0, "absorption_of_a_small_sphere_in_water_um2_per_um3": {"400 to 700 nm": 15, "700 to 1350 nm": 6.2}, "mean_interband_ε2_from_800_to_2500_nm": 32}, "ground_state": {"method": "r²SCAN", "program": "dft", "energy_above_hull_meV_per_atom": 34, "magnetic_order": "none"}, "notes_on_the_results": {"notes": ["The free electrons' plasma energy is 2.93 eV (3.7 along a, 2.8 along b and 2.0 along c). The plasmon is given for light polarised along a, where the crystal conducts best. That polarisation's ε₁ first rises through zero at 0.93 eV, but with an ε₂ of 24 that is too damped to count as a plasmon. The lowest zero that is sharp, or has little loss, is the plasmon at 13.77 eV.", "Up to 8 eV, the mean ε₂ of the transitions between bands has a local peak of 4.6 at 6.4 eV. For light polarised along a, the ε₂ of the transitions between bands is already over 1 at 0.3 eV, the lowest energy that is looked at, so no onset is given. A clear window, in which it stays under 1 just above the plasmon, is looked for only where the plasmon lies under 5 eV.", "At 633 nm, depending on the polarisation, it reflects 54% along a, 53% along b and 49% along c, a contrast of 5 points.", "The absorption of a small sphere of it in water has no strong, clear peak between 0.5 and 5 eV, but rises to 98 μm² per μm³ by 5 eV. The sphere's plasmon needs ε₁ near −3.5 and a small ε₂.", "From 0.94 eV to 1.61 eV, ε₁ is negative for one polarisation and positive for another, and that is the widest of several such stretches. But to count as hyperbolic it has to be larger in size than ε₂ in both, and no such range is 0.05 eV wide. Within that stretch it comes nearest at 1.36 eV, where ε is 6.0 + 23i along a, 0.59 + 24i along b and −5.8 + 20i along c."]}, "run_times": {"this_property": ["r²SCAN single point with independent-particle optics (8 atoms, 400 k-points, 125 bands, k·p interpolation between the k-points): 1.8 min on 4 vCPUs (AMD EPYC)."]}}